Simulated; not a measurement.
{"formula": "TaW4Mo3", "space_group": "Pmmm", "property": "Bader charges", "method": {"name": "r²SCAN, with Bader's analysis of the density", "program": "our DFT code", "known_error": "In our tests on over 100 crystals, our DFT code's and VASP's mean charges of an element differed by 0.01 e in the median, and by about 0.3 e at most, in perchlorates, where our DFT code's match a calculation with all the electrons."}, "notes": ["Sites are numbered by element in the order of the structure's list, and are given only where an element's atoms differ by 0.05 e or more.", "A Bader charge is not an oxidation state: in a salt it's usually smaller, and in an alloy it also counts how the atoms share the space.", "Our own script averages the atoms' charges, and gives any maximum of the density on a bond between two like atoms of a non-metal or metalloid to those atoms.", "Electrons between the atoms, as in an electride, count as an atom's unless the density has a maximum there.", "The values leave out spin–orbit coupling."], "values": {"mean_charges_e": {"Ta": 0.74, "W": -0.23, "Mo": 0.06}, "charges_of_unlike_sites_e": {"W1": -0.39, "W2": -0.08, "W3": -0.23}, "mean_basin_volumes_Å3": {"Ta": 14.2, "W": 17.1, "Mo": 15.2}}, "structure": {"cell": {"a": 3.174, "b": 4.489, "c": 8.992}, "sites": [["Ta", "1a", 0, 0, 0], ["W", "1f", 0.5, 0.5, 0], ["W", "1h", 0.5, 0.5, 0.5], ["W", "2s", 0.5, 0, 0.255], ["Mo", "1c", 0, 0, 0.5], ["Mo", "2r", 0, 0.5, 0.2519]], "relaxed_in": "r²SCAN", "starting_structure": "a calculated one from the Alexandria database"}, "ground_state": {"method": "r²SCAN", "program": "our DFT code", "energy_above_hull_meV_per_atom": 28, "magnetic_order": "none"}, "run_times": {"this_property": ["Our DFT code, r²SCAN single point with Bader charges (8 atoms, 704 k-points): 52 s on 4 vCPUs (AMD EPYC)."]}}